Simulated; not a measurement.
{"formula": "MgTi5Mn4", "space_group": "P4/mmm", "property": "magnetic ordering temperature, exchange couplings and magnons", "method": {"name": "r²SCAN linear response, with a classical Monte Carlo", "program": "The DFT code and UppASD 6.0.2"}, "notes": ["The spins are turned slightly, with all the electrons free to relax, and the energy is mapped on E = −Σ J e·e over pairs of unit vectors, so a positive J favours parallel spins.", "The Curie–Weiss temperature is much rougher than an ordering temperature, and can have the wrong sign where couplings compete.", "A coupling's neighbours are the number of such pairs that an atom of its first site has, on average.", "An element's sites are numbered as they come in the structure.", "The remaining notes are on the crystal's structure and ground state.", "r²SCAN can give a metal moments that are too large, or that the real one lacks, and can choose the wrong order."], "caution": "Some of these results are doubtful; see the notes after them.", "structure": {"cell": {"a": 3.015, "c": 16.252}, "sites": [["Mg", "1a", 0, 0, 0], ["Ti", "1d", 0.5, 0.5, 0.5], ["Ti", "2h", 0.5, 0.5, 0.1365], ["Ti", "2h", 0.5, 0.5, 0.3103], ["Mn", "2g", 0, 0, 0.2168], ["Mn", "2g", 0, 0, 0.4075]], "relaxed_in": "r²SCAN", "starting_structure": "a calculated one from the Alexandria database"}, "values": {"curie_temperature_K": 585, "mean_field_temperature_K": 1040, "curie_weiss_temperature_K": 1030, "model_keeps_the_order": true, "magnon_bandwidth_meV": 415, "mean_spins_by_hirshfeld_partitioning_μB": {"Mn1": 0.41, "Mn2": 2.05}, "chief_couplings": [{"pair": "Mn2–Mn2", "distance_Å": 3.01, "neighbours": 5, "J_meV": 36.5}, {"pair": "Mn2–Mn2", "distance_Å": 4.26, "neighbours": 4, "J_meV": 8.7}, {"pair": "Mn2–Mn2", "distance_Å": 4.26, "neighbours": 4, "J_meV": 4.6}, {"pair": "Mn2–Mn2", "distance_Å": 5.22, "neighbours": 4, "J_meV": 7.8}, {"pair": "Mn2–Mn2", "distance_Å": 6.03, "neighbours": 4, "J_meV": 3.4}, {"pair": "Mn1–Mn1", "distance_Å": 3.01, "neighbours": 4, "J_meV": 3.2}, {"pair": "Mn1–Mn2", "distance_Å": 3.1, "neighbours": 1, "J_meV": 5.2}, {"pair": "Mn1–Mn2", "distance_Å": 4.32, "neighbours": 4, "J_meV": 2.9}, {"pair": "Mn1–Mn2", "distance_Å": 11.0, "neighbours": 4, "J_meV": 0.12}]}, "ground_state": {"method": "r²SCAN", "program": "dft", "energy_above_hull_meV_per_atom": 28, "magnetic_order": "ferrimagnetic", "kind_of_order_is_decided_in_this_method": false}, "notes_on_the_results": {"notes": ["In this calculation it is a metal. The moments on Ti1 (1.00 μB), Ti2 (0.31 μB) and Ti3 (0.69 μB) count as induced, and not as spins. Induced moments are by Hirshfeld's partitioning. The spins of Mn1 and Mn2 are given the atoms' own moments, by Hirshfeld's partitioning, since the DFT code's figure for the moment that turns with each is much smaller, or of the other sign. The magnons depend on that choice, and are rough.", "All of one atom's couplings add up to: Mn1 +46.1, Mn2 +290 meV. The model fades them out between 12 and 24 Å, and each sum is of the faded ones, though the chief couplings are given whole.", "In the model this order is stable against every small turn, so no spiral, canting or other order lies lower.", "Near its ordering temperature its more weakly coupled spins have lost most of their order, which loosens the ties among the rest. So that temperature is from a second Monte Carlo, on a larger sample that is shaped for the stiffness left there. It is only an estimate, and may be the temperature at which the order spreads across one of that sample's layers.", "The magnons are from linear spin-wave theory without anisotropy, and the stiffness D of ħω = Dq² is 1040 meV Å², the geometric mean of three principal values that run from 500 to 1500. That is an exchange stiffness A of 5.3 pJ/m. The stiffness is for the crystal's own net moment, which is 0.38 times the sum of the model's spins. With the two so far apart, neither stiffness is given as a value. The higher magnons would be broadened by the electrons' spin flips.", "The response is on a k-mesh of 768 points, with a smearing of 0.1 eV.", "A metal's distant couplings converge slowly. In our test on 142 metals of up to 16 atoms, by the force theorem, a k-mesh 1.5 times as fine, with the couplings faded out by 36 Å, changed the mean-field temperature by a median 1%. It changed those stiffnesses and magnon speeds that we would give as values by a median 3%, and one in ten by over 14%, and it reversed the order's stability against small turns in 9 of the metals.", "The remaining notes are on the crystal's structure and ground state.", "The magnetic order is undecided, since the lowest states are too close to rank with confidence."]}, "run_times": {"this_property": ["r²SCAN single point (10 atoms, 98 k-points, spin-polarised, light settings): 21 s on 4 vCPUs (Intel Xeon).", "r²SCAN single point with exchange couplings (10 atoms, 768 k-points, spin-polarised): 6.6 min on 8 vCPUs (Intel Xeon).", "UppASD, classical Heisenberg Monte Carlo temperature scan with the model's ground state and spin waves (4 spins and 3,138 couplings per cell, supercells of some thousands of spins): 8.3 min on 4 vCPUs (AMD EPYC).", "UppASD, classical Heisenberg Monte Carlo temperature scan on a larger sample (a supercell of some tens of thousands of spins): 11 min on 16 vCPUs (AMD EPYC).", "Together these used 4.4 vCPU-hours."]}}